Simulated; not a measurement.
{"formula": "NiZnSn", "space_group": "F-43m", "property": "Bader charges", "method": {"name": "r²SCAN, with Bader's analysis of the density", "program": "our DFT code", "known_error": "In our tests on over 100 crystals, our DFT code's and VASP's mean charges of an element differed by 0.01 e in the median, and by about 0.3 e at most, in perchlorates, where our DFT code's match a calculation with all the electrons."}, "notes": ["A Bader charge is not an oxidation state: in a salt it's usually smaller, and in an alloy it also counts how the atoms share the space.", "Our own script averages the atoms' charges, and gives any maximum of the density on a bond between two like atoms of a non-metal or metalloid to those atoms.", "Electrons between the atoms, as in an electride, count as an atom's unless the density has a maximum there.", "The values leave out spin–orbit coupling."], "values": {"mean_charges_e": {"Ni": -0.57, "Zn": 0.25, "Sn": 0.32}, "mean_basin_volumes_Å3": {"Ni": 14.9, "Zn": 14.6, "Sn": 21.3}}, "structure": {"cell": {"a": 5.88}, "sites": [["Ni", "4a", 0, 0, 0], ["Zn", "4c", 0.25, 0.25, 0.25], ["Sn", "4d", 0.75, 0.75, 0.75]], "relaxed_in": "r²SCAN", "starting_structure": "a calculated one from the Open Quantum Materials Database"}, "ground_state": {"method": "r²SCAN", "program": "our DFT code", "energy_above_hull_meV_per_atom": 36, "magnetic_order": "none"}, "run_times": {"this_property": ["Our DFT code, r²SCAN single point with Bader charges (3 atoms, 16×16×16 k-mesh): 11 s on 4 vCPUs (AMD EPYC)."]}}